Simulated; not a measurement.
{"formula": "LaAuSb2", "space_group": "P4/nmm", "property": "surface energy and work function", "of": {"face": "(1 0 1)", "termination": "Sb, with AuSb at 0.69 Å beneath it as cut"}, "method": {"name": "r²SCAN+rVV10 on a slab", "program": "our DFT code", "known_error": "In our r²SCAN tests, work functions were 0.2 eV too low on average and up to 0.7 (37 faces of 16 crystals), and five elements' mean surface energies within 21% of measurement; compounds' are untested."}, "notes": ["The surface stress is rough: in our test on one face of a metal, it went from 0.8 to 1.9 N/m with the mesh and the thickness.", "The slab is bare and stoichiometric. A learned potential (PET-OMat) chose its cut and starting positions, from which r²SCAN+rVV10 relaxed it. A reconstruction may have been missed, and no other thickness was tried.", "The values leave out spin–orbit coupling.", "The remaining notes are on the crystal's structure and ground state.", "Only estimates put some other structures of this formula higher, so one may still be lower. They rest partly on a stored DFT result in VASP's r²SCAN+rVV10, shifted by a fit to the scale of our DFT code's r²SCAN+rVV10, and partly on a structure that a learned potential relaxed, and DFT didn't."], "values": {"surface_energy_J_per_m2": 0.89, "work_function_eV": 4.29, "tensile_surface_stress_averaged_over_directions_N_per_m": 0.6, "outer_atoms_move_out_from_slab_middle_A": {"Sb": 0.11}}, "structure": {"origin_choice": 2, "cell": {"a": 4.436, "c": 10.594}, "sites": [["La", "2c", 0.25, 0.25, 0.2545], ["Au", "2a", 0.75, 0.25, 0], ["Sb", "2b", 0.75, 0.25, 0.5], ["Sb", "2c", 0.25, 0.25, 0.8319]], "relaxed_in": "r²SCAN+rVV10", "starting_structure": "a measured one from the Crystallography Open Database", "slab": {"atoms": 24, "thickness_A": 12.3, "surface_cell": {"a": 4.44, "b": 11.49, "gamma": 90.0}}}, "ground_state": {"method": "r²SCAN+rVV10", "program": "our DFT code", "energy_above_hull_meV_per_atom": 30, "magnetic_order": "none"}, "notes_on_the_results": {"notes": ["The cut breaks 11.8 La–Sb (3.27 to 3.42 Å), 3.9 Au–Au (3.14 Å), 3.9 Au–Sb (2.84 Å), 3.9 La–Au (3.49 Å) and 3.9 Sb–Sb (3.14 Å) bonds per nm², for the two new faces together."]}, "run_times": {"this_property": ["The learned potential PET-OMat, first guess at the structure, which DFT may not use (8 atoms): 11 s on 4 vCPUs (Intel Xeon).", "The learned potential PET-OMat, screening and relaxations of candidate slabs, 4 runs (at most 112 atoms): from 35 s (1 face) to 3.9 min (12 faces) on 16 vCPUs, summing to 6.3 min.", "Our DFT code, r²SCAN+rVV10 relaxation in a fixed cell, 4 runs (cell with vacuum): from 76 s (24 atoms, 36 k-points, 7 steps) to 2.5 min (32 atoms, 36 k-points, 7 steps) on 16 vCPUs (Intel Xeon), summing to 7.2 min.", "Our DFT code, r²SCAN+rVV10 single point, 7 runs: from 25 s (16 atoms, 567 k-points) to 2.1 min (32 atoms, 91 k-points, cell with vacuum) on 16 vCPUs, summing to 7.5 min.", "Our DFT code, r²SCAN+rVV10 single point (8 atoms, 1,040 k-points): 31 s on 16 vCPUs (AMD EPYC).", "Together these used 5.8 vCPU-hours.", "These runs were for 4 cuts of its faces together."]}}